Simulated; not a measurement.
{"formula": "ScGa2AlO6", "space_group": "C2/c", "property": "phonon spectrum", "method": {"name": "harmonic phonons by finite displacements in r²SCAN", "program": "The DFT code for the forces and phonopy 4.13 for the interpolation, with our own scripts for the force constants and sums", "known_error": "In our tests of r²SCAN on insulators without moments, the highest optical frequency at Γ, without any longitudinal shift, was typically 1.3% from the measured one (91 crystals) and the entropy at 298 K 1.2% (62), with nine in ten within about 6 and 4%, but one soft polar mode was 30% too low."}, "notes": ["The force constants are from frozen waves at 6 distinct wavevectors, on a superlattice that is at least 10 Å across.", "The LO–TO splitting is from Born charges and ε∞ found by perturbation theory with r²SCAN.", "The optical frequencies at Γ are without the shift of the longitudinal modes.", "The sums over the modes are given whether or not the crystal survives to each temperature, and leave out anharmonicity and thermal expansion.", "An instability between the calculated wavevectors could be missed, as could a weak one to a uniform strain.", "The Debye temperature is that of a Debye spectrum with the same mean frequency, and can lie far from the usual one, which rests on the sound waves.", "The dispersion's lines are in the reciprocal axes of the conventional cell, and run from Γ up to the wave that doubles the primitive cell. A point with * is interpolated, which is least sure for the lowest branches, and can make a real mode imaginary. At ζ = 0 the longitudinal modes have their shift for that direction.", "Wavevectors q are in the reciprocal axes of the conventional cell.", "The remaining notes are on the crystal's structure and ground state.", "The gap in r²SCAN is typically 20 to 30% too narrow, by our tests."], "values": {"has_imaginary_modes": false, "highest_frequency_cm-1": 816, "optical_frequencies_at_gamma_cm-1": [104, 141, 141, 150, 179, 182, 193, 195, 196, 223, 226, 231, 253, 261, 284, 287, 297, 297, 302, 327, 332, 334, 352, 354, 370, 376, 379, 396, 410, 411, 411, 434, 450, 463, 464, 474, 500, 517, 529, 531, 556, 566, 593, 606, 626, 629, 632, 638, 648, 656, 671, 671, 691, 735, 735, 747, 775], "highest_longitudinal_frequency_at_gamma_cm-1": 816, "frequencies_at_zone_boundary_cm-1": {"q = (1/2, 1/2, 0)": [88, 97, 107, 115, 139, 146, 163, 168, 189, 191, 195, 203, 206, 226, 248, 248, 256, 262, 268, 290, 308, 319, 319, 332, 336, 338, 349, 376, 378, 388, 406, 413, 415, 428, 433, 457, 459, 481, 491, 494, 527, 531, 543, 552, 590, 602, 610, 622, 634, 638, 643, 660, 667, 675, 696, 705, 736, 751, 765, 802], "q = (1, 0, 0)": [90, 96, 123, 129, 138, 148, 164, 167, 185, 188, 196, 203, 211, 221, 227, 246, 264, 277, 282, 294, 304, 324, 325, 333, 333, 343, 350, 354, 370, 382, 395, 401, 415, 425, 442, 448, 458, 474, 475, 505, 528, 530, 560, 562, 576, 590, 610, 622, 630, 640, 643, 649, 674, 688, 714, 716, 733, 736, 768, 807], "q = (1/2, 1/2, 1/2)": [108, 119, 127, 150, 151, 157, 167, 173, 180, 192, 194, 208, 212, 215, 230, 245, 246, 258, 272, 281, 295, 303, 316, 335, 343, 349, 354, 366, 372, 374, 393, 397, 398, 409, 438, 442, 464, 485, 494, 507, 512, 524, 555, 581, 602, 603, 618, 619, 626, 631, 643, 648, 686, 700, 702, 726, 737, 746, 758, 766], "q = (0, 0, 1/2)": [111, 111, 131, 131, 141, 141, 163, 163, 193, 193, 197, 197, 216, 216, 235, 235, 248, 248, 272, 272, 297, 297, 331, 331, 352, 352, 359, 359, 370, 370, 405, 405, 410, 410, 428, 428, 481, 481, 492, 492, 528, 528, 574, 574, 595, 595, 613, 613, 630, 630, 649, 649, 681, 681, 719, 719, 744, 744, 763, 763], "q = (1, 0, 1/2)": [122, 122, 129, 129, 165, 165, 182, 182, 186, 186, 195, 195, 211, 211, 229, 229, 244, 244, 282, 282, 312, 312, 344, 344, 347, 347, 361, 361, 367, 367, 388, 388, 406, 406, 428, 428, 479, 479, 481, 481, 521, 521, 570, 570, 606, 606, 613, 613, 637, 637, 639, 639, 704, 704, 709, 709, 740, 740, 765, 765]}, "dispersion_cm-1": {"(ζ, 0, 0)": {"ζ = 0": [0, 0, 0, 104, 141, 150, 156, 179, 182, 193, 195, 196, 226, 231, 244, 253, 284, 287, 287, 297, 297, 308, 327, 332, 334, 352, 354, 372, 376, 379, 396, 411, 411, 411, 438, 450, 463, 464, 478, 500, 529, 531, 534, 566, 583, 593, 626, 629, 632, 638, 648, 656, 671, 671, 691, 729, 735, 735, 775, 789], "ζ = 1/2*": [59, 68, 117, 124, 140, 146, 160, 171, 172, 191, 198, 198, 202, 222, 250, 257, 272, 276, 283, 301, 310, 313, 318, 331, 336, 340, 357, 362, 370, 382, 400, 410, 414, 424, 430, 451, 451, 470, 484, 503, 529, 531, 542, 563, 583, 591, 618, 624, 632, 639, 646, 658, 670, 673, 705, 724, 733, 737, 771, 797], "ζ = 1": [90, 96, 123, 129, 138, 148, 164, 167, 185, 188, 196, 203, 211, 221, 227, 246, 264, 277, 282, 294, 304, 324, 325, 333, 333, 343, 350, 354, 370, 382, 395, 401, 415, 425, 442, 448, 458, 474, 475, 505, 528, 530, 560, 562, 576, 590, 610, 622, 630, 640, 643, 649, 674, 688, 714, 716, 733, 736, 768, 807]}, "(0, ζ, 0)": {"ζ = 0": [0, 0, 0, 104, 141, 141, 150, 179, 182, 193, 195, 196, 223, 226, 231, 253, 261, 287, 289, 297, 297, 302, 327, 332, 335, 352, 354, 370, 379, 396, 401, 411, 411, 434, 438, 463, 464, 474, 500, 517, 529, 531, 544, 556, 593, 596, 606, 629, 632, 638, 648, 656, 662, 671, 671, 697, 735, 747, 775, 810], "ζ = 1/2*": [63, 91, 121, 125, 129, 139, 150, 168, 180, 195, 196, 205, 213, 218, 244, 246, 257, 270, 271, 293, 307, 316, 320, 331, 335, 341, 358, 362, 378, 381, 401, 406, 424, 433, 445, 451, 463, 481, 492, 509, 522, 530, 550, 558, 588, 600, 603, 624, 632, 637, 643, 656, 668, 679, 690, 704, 736, 755, 759, 809], "ζ = 1": [90, 96, 123, 129, 138, 148, 164, 167, 185, 188, 196, 203, 211, 221, 227, 246, 264, 277, 282, 294, 304, 324, 325, 333, 333, 343, 350, 354, 370, 382, 395, 401, 415, 425, 442, 448, 458, 474, 475, 505, 528, 530, 560, 562, 576, 590, 610, 622, 630, 640, 643, 649, 674, 688, 714, 716, 733, 736, 768, 807]}, "(0, 0, ζ)": {"ζ = 0": [0, 0, 0, 104, 141, 141, 150, 179, 182, 193, 195, 196, 226, 227, 231, 253, 261, 284, 287, 297, 297, 309, 327, 332, 334, 352, 354, 376, 376, 396, 411, 411, 411, 417, 450, 453, 463, 464, 474, 500, 529, 531, 545, 559, 566, 593, 626, 629, 632, 638, 648, 656, 671, 671, 691, 731, 735, 735, 775, 803], "ζ = 1/4*": [70, 75, 111, 126, 135, 147, 152, 168, 185, 191, 194, 200, 208, 225, 231, 246, 248, 268, 275, 284, 295, 312, 329, 330, 341, 344, 356, 375, 377, 393, 396, 410, 418, 422, 428, 441, 464, 475, 489, 495, 526, 527, 554, 572, 574, 607, 621, 626, 627, 635, 647, 648, 666, 691, 702, 728, 729, 743, 764, 792], "ζ = 1/2": [111, 111, 131, 131, 141, 141, 163, 163, 193, 193, 197, 197, 216, 216, 235, 235, 248, 248, 272, 272, 297, 297, 331, 331, 352, 352, 359, 359, 370, 370, 405, 405, 410, 410, 428, 428, 481, 481, 492, 492, 528, 528, 574, 574, 595, 595, 613, 613, 630, 630, 649, 649, 681, 681, 719, 719, 744, 744, 763, 763]}}, "density_of_states": {"bin_width_cm-1": 50, "percent_of_modes": [0, 2, 7, 10, 8, 7, 8, 9, 7, 7, 4, 5, 11, 4, 6, 3, 0]}, "mean_frequency_cm-1": 411, "mean_frequency_by_element_cm-1": {"Sc": 296, "Ga": 253, "Al": 388, "O": 487}, "debye_temperature_of_the_mean_frequency_K": 789, "widest_gap_cm-1": 0, "zero_point_energy_meV_per_atom": 76.5, "vibrational_free_energy_meV_per_atom": {"50 K": 76, "100 K": 76, "200 K": 69, "298 K": 57, "600 K": -17, "1000 K": -168}, "vibrational_entropy_J_per_K_mol_atoms": {"50 K": 0.5, "100 K": 2.9, "200 K": 9.4, "298 K": 15.6, "600 K": 30.0, "1000 K": 42.0}, "isochoric_heat_capacity_J_per_K_mol_atoms": {"50 K": 1.5, "100 K": 5.8, "200 K": 13.3, "298 K": 17.8, "600 K": 22.7, "1000 K": 24.1}, "isochoric_specific_heat_at_298_K_J_per_g_K": 0.58, "mean_on_site_force_constant_N_per_m": {"Sc": 288, "Ga": 363, "Al": 274, "O": 255}, "rms_displacement_along_one_axis_at_298_K_Å": {"Sc": 0.067, "Ga": 0.063, "Al": 0.064, "O": 0.071}, "rms_displacement_along_one_axis_at_0_K_Å": {"Sc": 0.041, "Ga": 0.036, "Al": 0.044, "O": 0.052}, "rms_displacement_by_axis_at_298_K_Å": {"Sc": {"a": 0.081, "b": 0.059, "c": 0.058}, "Ga": {"a": 0.063, "b": 0.066, "c": 0.06}, "Al": {"a": 0.069, "b": 0.066, "c": 0.057}, "O": {"a": 0.075, "b": 0.072, "c": 0.067}}}, "structure": {"cell": {"a": 9.391, "b": 8.886, "c": 5.202, "beta": 98.39}, "sites": [["Sc", "4e", 0, 0.097, 0.25], ["Ga", "8f", 0.1859, 0.4072, 0.2965], ["Al", "4e", 0, 0.7262, 0.25], ["O", "8f", 0.1057, 0.2587, 0.0819], ["O", "8f", 0.1139, 0.0988, 0.6319], ["O", "8f", 0.1305, 0.4127, 0.6276]], "relaxed_in": "r²SCAN", "starting_structure": "a calculated one from the Alexandria database"}, "ground_state": {"method": "r²SCAN", "program": "dft", "energy_above_hull_meV_per_atom": 36, "magnetic_order": "none"}, "notes_on_the_results": {"notes": ["The zone's boundary is listed only where a wave doubles the cell. The softest mode there has 51% of its kinetic energy on Ga, 24% on Sc and 20% on O.", "The spectrum has no gap wider than 6 cm⁻¹."]}, "run_times": {"this_property": ["r²SCAN single point, 35 runs (20 atoms, 64 k-points): 17 to 26 s each on 4 vCPUs (AMD EPYC), summing to 14 min.", "r²SCAN single point, 107 runs (40 atoms, 32 k-points): 14 to 24 s each on 16 vCPUs (AMD EPYC), summing to 29 min.", "r²SCAN DFPT permittivity and Born charges with their ground state (20 atoms, 48 k-points, further k-points of its own for the field's response): 18 s on 16 vCPUs (AMD EPYC).", "phonopy, phonon spectrum and thermal properties from given force constants (20 atoms): 8 s on 4 vCPUs (AMD EPYC).", "phonopy, phonon density of states from given force constants (20 atoms): 4 s on 4 vCPUs (AMD EPYC).", "phonopy, phonon dispersion from given force constants (20 atoms): 2 s on 4 vCPUs (AMD EPYC).", "Together these used 8.8 vCPU-hours."]}}